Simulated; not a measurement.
{"formula": "Ti5MnRu6", "space_group": "Immm", "property": "orbital make-up of the electronic states", "method": {"name": "r²SCAN, with Löwdin's projections of the states", "program": "our DFT code", "known_error": "In our tests on 61 crystals, our DFT code and VASP agreed within 0.05 eV on a centre and 1 point on a share nine times in ten, but another choice of orbitals often changes a share by 10 to 60% of itself, and typically moves a centre by 0.1 eV, or by 0.3 for an early metal's d and 0.7 for a metal's p."}, "notes": ["Our DFT code projects the states on free atoms' orbitals, made orthogonal by Löwdin's method, and our own script averages over energy, so counts and shares are approximate.", "A shell's centre is the mean energy of the middle 80% of its filled states, over all its element's atoms, and its marks are the means around their 10% and 90% points. Its count includes its share of the bonds, so a formally empty shell has one too.", "Energies are from the Fermi level, and states are counted down to −12 eV, or −17 for Ti 3d. A shell may have gaps between its marks, so its centre is a mean and needn't be a level. Weight in a distant band can pull a mark far out, and the centre too.", "Densities of states are of both spins, and are converged to about 5%, except beside narrow peaks and in dips. Those at the Fermi level are averaged over about 0.1 eV, so beside a steep edge they take in its tail.", "The rest of the states lies in shells that aren't named, such as most elements' outer s, or in no orbital, as between the atoms. Most metals' empty p shells aren't projected on, so their neighbours' counts and shares take in part of that weight.", "The remaining notes are on the crystal's structure and ground state.", "r²SCAN can give a metal moments that are too large, or that the real one lacks, and can choose the wrong order."], "values": {"filled_shells": {"Ti 3d": {"electrons_per_atom": 2.8, "centre_eV": -2.54, "lower_mark_eV": -4.4, "upper_mark_eV": -0.8}, "Mn 3d": {"electrons_per_atom": 5.5, "centre_eV": -2.82, "lower_mark_eV": -4.5, "upper_mark_eV": -0.8}, "Ru 4d": {"electrons_per_atom": 7.4, "centre_eV": -2.72, "lower_mark_eV": -4.4, "upper_mark_eV": -1.1}}, "states_at_the_fermi_level_per_eV_per_atom": 0.52, "mean_states_per_eV_per_atom_in_ranges_from_the_fermi_level": {"−1.5 to 0 eV": 0.8, "−0.3 to 0 eV": 0.48, "0 to 0.3 eV": 0.4, "0 to 1.5 eV": 0.78}, "shares_at_the_fermi_level_percent": {"Ru 4d": 40, "Ti 3d": 29, "Mn 3d": 11, "the rest": 19}, "states_at_the_fermi_level_per_eV_per_atom_of_its_element": {"Ti 3d": 0.37, "Mn 3d": 0.68, "Ru 4d": 0.42}}, "structure": {"cell": {"a": 4.32, "b": 6.133, "c": 12.944}, "sites": [["Ti", "2a", 0, 0, 0], ["Ti", "4i", 0, 0, 0.3388], ["Ti", "4j", 0.5, 0, 0.1682], ["Mn", "2d", 0.5, 0, 0.5], ["Ru", "4h", 0, 0.2558, 0.5], ["Ru", "8l", 0, 0.2481, 0.1681]], "relaxed_in": "r²SCAN", "starting_structure": "a calculated one from the Alexandria database"}, "ground_state": {"method": "r²SCAN", "program": "our DFT code", "energy_above_hull_meV_per_atom": 4, "magnetic_order": "ferromagnetic"}, "notes_on_the_results": {"notes": ["Within 1.5 eV of the Fermi level the density of states, per eV and atom and averaged over about 0.1 eV, is highest (2.31) at +1.40 eV. Within 1.5 eV of the Fermi level it is lowest (0.20) at +0.60 eV."]}, "run_times": {"this_property": ["Our DFT code, r²SCAN single point with density of states (12 atoms, 9×9×9 k-mesh, 16×16×16 k-mesh for the density of states, spin-polarised): 99 s on 16 vCPUs (AMD EPYC)."]}}